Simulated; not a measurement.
{"formula": "C13H9CoNO5", "space_group": "C2/c", "property": "relaxed structure and formation energy", "method": {"name": "r²SCAN+rVV10", "program": "dft", "known_error": "On molecular and organic crystals with hydrogen in our tests, none with a Hubbard U, it put 14 formation energies 0.1 eV per atom below their measured enthalpies, and made volumes 5% too small, on average. Its competing phases and elements may have used one too. Put on one zero, their energies agreed within 0.13 meV per atom in nine of ten, but about one magnetic run in fifty ended in another state."}, "notes": ["DFT took every step of the relaxation. No distortion of lower symmetry was looked for, except any that an order of spins or orbitals brings, so the crystal may be unstable against one.", "The hull is built from a list of measured and predicted phases of these elements, in the same method. Most of those were relaxed by a learned potential and then loosely by DFT, which in a few left the potential's cell as it was.", "In our tests the cohesive energies of 22 transition metals missed by 0.4 eV per atom on average, and a compound carries its elements' errors in proportion.", "The formation energy leaves out zero-point energy, which matters with so much hydrogen.", "An organic compound can lie far above the hull and still keep, since its bonds change only over high barriers.", "The groups are judged by their atoms' distances, and leave out bonds to metals.", "A label such as H1 counts that element's sites, in the structure's order.", "The formation energy is relative to N₂ molecules, H₂ molecules, ferromagnetic fcc Co (lower in r²SCAN+rVV10 than its usual form), graphite and O₂ molecules.", "Our list of phases has no other structure of this formula, so none was compared.", "Without a U, the gap in r²SCAN+rVV10 of a compound with moments on an open d shell can be several times too narrow.", "r²SCAN+rVV10 can choose the wrong magnetic order, or give one to a crystal that really has none."], "caution": "Some of these results are doubtful; see the notes after them.", "structure": {"cell": {"a": 19.941, "b": 9.177, "c": 6.992, "beta": 106.45}, "sites": [["N", "4e", 0, 0.2593, 0.25], ["H", "4e", 0, 0.6755, 0.25], ["H", "8f", 0.1125, 0.464, 0.8439], ["H", "8f", 0.1068, 0.2604, 0.3365], ["H", "8f", 0.1851, 0.1355, 0.2142], ["H", "8f", 0.1929, 0.2741, 0.638], ["Co", "4a", 0, 0, 0], ["C", "4e", 0, 0.5576, 0.25], ["C", "8f", 0.0617, 0.3304, 0.3003], ["C", "8f", 0.0625, 0.4805, 0.302], ["C", "8f", 0.1073, 0.1513, 0.8332], ["C", "8f", 0.1814, 0.2014, 0.918], ["C", "8f", 0.2137, 0.1875, 0.1224], ["C", "8f", 0.2183, 0.2637, 0.7963], ["O", "4e", 0, 0.1143, 0.25], ["O", "8f", 0.071, 0.143, 0.954], ["O", "8f", 0.0865, 0.1249, 0.6488]], "relaxed_in": "r²SCAN+rVV10", "before_relaxation": {"source": "a measured one from the Crystallography Open Database", "space_group": "C2/c", "cell": {"a": 20.409, "b": 9.121, "c": 7.134, "beta": 109.38}, "sites": [["N", "4e", 0, 0.259, 0.25], ["H", "4e", 0, 0.6537, 0.25], ["H", "8f", 0.1028, 0.4641, 0.8722], ["H", "8f", 0.104, 0.2797, 0.3753], ["H", "8f", 0.1881, 0.2195, 0.2161], ["H", "8f", 0.1987, 0.1957, 0.6656], ["Co", "4a", 0, 0, 0], ["C", "4e", 0, 0.5496, 0.25], ["C", "8f", 0.0615, 0.3319, 0.3239], ["C", "8f", 0.0608, 0.4817, 0.3225], ["C", "8f", 0.1065, 0.1502, 0.8493], ["C", "8f", 0.1811, 0.2023, 0.927], ["C", "8f", 0.2132, 0.2326, 0.1264], ["C", "8f", 0.2191, 0.2185, 0.8027], ["O", "4e", 0, 0.1216, 0.25], ["O", "8f", 0.0757, 0.1424, 0.9733], ["O", "8f", 0.0817, 0.1276, 0.6662]]}}, "values": {"formation_energy_eV_per_atom": -0.304, "energy_above_hull_meV_per_atom": 252, "cohesive_energy_eV_per_atom": 5.31, "band_gap_eV": 1.22, "gap_is_direct": false, "least_direct_gap_eV": 1.24, "density_g_per_cm3": 1.72, "volume_Å3_per_atom": 10.58, "magnetic_order": "ferromagnetic", "kind_of_order_is_decided_in_this_method": false, "net_moment_μB_per_formula_unit": 3.0, "covalent_groups_of_non_metals_per_formula_unit": {"C5H5NO": 1, "C8H4O4": 1}, "dimensions_of_bonding": 3, "is_polar": false, "nearest_neighbours_Å": {"H–C": 1.08, "C–O": 1.26, "N–O": 1.33, "C–C": 1.38, "Co–O": 2.02}, "neighbours": {"N": "1 O at 1.33 Å and 2 C at 1.35 Å", "H1, H2, H3, H4 and H5": "1 C at 1.08 Å", "Co": "6 O (2 at 2.02, 2 at 2.04 and 2 at 2.09 Å) [CoO₆ octahedron, angles 85 to 95°]", "C1, C3, C6 and C7": "1 H at 1.08 Å and 2 C at 1.38 to 1.40 Å (C–C–C 119 to 120°)", "C2": "1 H at 1.08 Å, 1 N at 1.35 Å and 1 C at 1.38 Å (N–C–C 120°)", "C4": "2 O at 1.26 Å (126° apart) and 1 C at 1.50 Å", "C5": "3 C (2 at 1.40 and 1 at 1.50 Å)", "O1": "1 N at 1.33 Å and 2 Co at 2.04 Å", "O2 and O3": "1 C at 1.26 Å and 1 Co at 2.02 to 2.09 Å (C–O–Co 127 to 135°)"}, "shortest_distances_of_other_pairs_Å": {"Co–Co": 3.5}, "lowest_mixture_of_other_formulas": [{"formula": "C", "share_of_atoms": 0.431}, {"formula": "(NH4)2CO3·H2O", "space_group": "Pnma", "share_of_atoms": 0.293, "formation_energy_eV_per_atom": -0.855, "structure_is_from": "OQMD"}, {"formula": "H2O", "space_group": "R-3", "share_of_atoms": 0.207, "formation_energy_eV_per_atom": -1.067, "structure_is_from": "the Materials Project"}, {"formula": "Co3O4", "space_group": "Fd-3m", "share_of_atoms": 0.06, "formation_energy_eV_per_atom": -1.409, "structure_is_from": "the Materials Project"}, {"formula": "Co", "share_of_atoms": 0.009}], "energy_above_that_mixture_meV_per_atom": 252}, "measured": ["Measured at 120 K: a = 20.409 Å, b = 9.121 Å, c = 7.134 Å and β = 109.38° (Munn et al., CrystEngComm, 2013; COD 7211124). The relaxed volume is 2.0% smaller. In the measured cell, the relaxed fractional coordinates put the farthest atom 0.77 Å from its measured place. One N atom's nearest O in the measured crystal lies at 1.25 Å, and in the relaxed one those two lie 1.33 Å apart. Either the calculation or the measurement may be at fault, since published coordinates are often much less sure than the cell."], "notes_on_the_results": {"notes": ["Another state ties with parallel spins, which are shown by convention.", "The crystal's relaxation moved far from the starting structure.", "Through its 6 O, Co shares corners with 2 Co (Co–O–Co 118°). That count leaves out N and C.", "The magnetic order is undecided, since the lowest states are too close to rank with confidence.", "The band gap is indirect, from the zone-boundary point k = (0.5, 0.5, 0) to the zone-boundary point k = (1, 0, 0). Both edges of the gap belong to the minority spin. The least direct gap within one spin lies at the zone-boundary point k = (1, 0, 0). Here k is in the reciprocal axes of the conventional cell."]}, "run_times": {"relaxation_and_ground_state": ["The learned potential PET-OMat, first guess at the structure, which DFT may not use (58 atoms): 18 s on 4 vCPUs (Intel Xeon).", "r²SCAN+rVV10 single point, 32 runs: from 6 s (58 atoms, 9 k-points, light settings) to 1.8 min (116 atoms, 36 k-points, spin-polarised) on 16 vCPUs (AMD EPYC), summing to 19 min.", "r²SCAN+rVV10 relaxation, 4 runs (spin-polarised): from 44 s (58 atoms, 16 k-points, 8 steps) to 63 s (116 atoms, 8 k-points, 5 steps) on 16 vCPUs (AMD EPYC), summing to 3.6 min.", "r²SCAN+rVV10 single point with band energies, 2 runs (58 atoms, 72 k-points, spin-polarised): 42 s (bands at 13 k-points) and 73 s (bands at 46 k-points) on 16 vCPUs (AMD EPYC).", "Together these used 6.6 vCPU-hours."]}}